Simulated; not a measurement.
{"formula": "Sc2CoCu2", "space_group": "I4/mmm", "property": "optical response and colour of a metal", "method": {"name": "r²SCAN", "program": "dft", "known_error": "In our tests on 21 metals, its reflectance near 633 nm missed the measured one by 4 percentage points in the median, but by 19 to 28 in copper, TiN and AuAl₂, and in an earlier test by 38 in VN."}, "notes": ["The spectrum is that of independent particles, without local fields or spin–orbit coupling. The free electrons' damping isn't calculated, but taken as 0.1 eV. The transitions between bands are smeared by 0.1 eV, and their lifetimes, which would smooth peaks and dips, are left out.", "A reflectance is a flat surface's at normal incidence, and the colour is that of its mirror reflection in daylight. They and ε are means over polarisations. The film is free-standing and has that mean ε, and the sunlight is AM1.5G. The sphere is far smaller than the wavelength, and a value for a range is a mean over photon energy. The dip is the lowest clear local minimum from 390 to 750 nm, and its place is only rough.", "r²SCAN puts the filled d bands of Cu too high, so any transitions from them begin too low, in a true metal by some tenths of an eV. These are the figures of the magnetic order that is given, and can change much with that order. The plasma energy and colour can be far off if the moments are false.", "The lowest plasmon is taken as the first energy at which ε₁ rises through zero with an ε₂ under 2, or under 5 if that zero is sharp. The strongest peak of energy loss can lie far higher. Over 8 eV ε₁ often grazes zero, so the plasmon can be many eV wide, and another zero could have counted. Its energy hasn't been tested against measurement.", "The remaining notes are on the crystal's structure and ground state.", "r²SCAN can give a metal moments that are too large, or that the real one lacks, and can choose the wrong order."], "caution": "The crystal's structure or ground state is in some doubt; see the notes after the results.", "values": {"unscreened_plasma_energy_of_free_electrons_eV": 3.93, "least_unscreened_plasma_energy_over_polarisations_eV": 3.14, "polarisation_of_plasmon_and_onset": "across c", "lowest_plasmon_eV": 13.4, "interband_onset_eV": null, "reflectance_percent": {"450 nm": 48, "550 nm": 41, "633 nm": 46, "650 nm": 48}, "permittivity_at_633_nm": {"ε1": 1.9, "ε2": 14}, "dip_in_reflectance": {"wavelength_nm": 540, "reflectance_percent": 41}, "interband_ε2": {"0.5 eV": 55, "0.75 eV": 33, "1 eV": 18, "1.25 eV": 13, "1.5 eV": 16, "2 eV": 14, "3 eV": 16, "5 eV": 8.9}, "colour_CIELAB": {"L*": 71, "a*": 4, "b*": -5, "C*": 7}, "sunlight_absorbed_by_an_opaque_piece_percent": 48, "daylight_through_a_10_nm_film_percent": 32, "width_of_hyperbolic_range_eV": 0.0, "absorption_of_a_small_sphere_in_water_um2_per_um3": {"400 to 700 nm": 14, "700 to 1350 nm": 7.5}, "mean_interband_ε2_from_800_to_2500_nm": 25}, "structure": {"cell": {"a": 3.199, "c": 14.799}, "sites": [["Sc", "4e", 0, 0, 0.3974], ["Co", "2a", 0, 0, 0], ["Cu", "4e", 0, 0, 0.21]], "relaxed_in": "r²SCAN", "starting_structure": "a guess, made by putting other elements into another crystal's structure, and relaxing or resizing it with learned potentials"}, "ground_state": {"method": "r²SCAN", "program": "dft", "energy_above_hull_meV_per_atom": 0, "magnetic_order": "ferromagnetic", "kind_of_order_is_decided_in_this_method": false}, "notes_on_the_results": {"notes": ["The free electrons' plasma energy is 3.93 eV (4.3 across c and 3.1 along c). The plasmon is given for light polarised across c, where the crystal conducts best. That polarisation's ε₁ first rises through zero at 1.17 eV, but with an ε₂ of 13 that is too damped to count as a plasmon. The lowest zero that is sharp, or has little loss, is the plasmon at 13.40 eV.", "Up to 8 eV, the mean ε₂ of the transitions between bands has local peaks of 19 at 1.7 eV and 17 at 2.7 eV. For light polarised across c, the ε₂ of the transitions between bands is already over 1 at 0.3 eV, the lowest energy that is looked at, so no onset is given. A clear window, in which it stays under 1 just above the plasmon, is looked for only where the plasmon lies under 5 eV.", "The absorption of a small sphere of it in water has no strong, clear peak between 0.5 and 5 eV, but rises to 60 μm² per μm³ by 5 eV. The sphere's plasmon needs ε₁ near −3.5 and a small ε₂.", "From 2.93 eV to 3.72 eV, ε₁ is negative for one polarisation and positive for another, and that is the widest of several such stretches. But to count as hyperbolic it has to be larger in size than ε₂ in both, and no such range is 0.05 eV wide. Within that stretch it comes nearest at 3.19 eV, where ε is 3.3 + 16i across c and −3.2 + 17i along c.", "The remaining notes are on the crystal's structure and ground state.", "The magnetic order is undecided, since the lowest states are too close to rank with confidence."]}, "run_times": {"this_property": ["r²SCAN single point with independent-particle optics (5 atoms, 1,152 k-points, 39 empty bands, spin-polarised): 17 min on 4 vCPUs (AMD EPYC)."]}}